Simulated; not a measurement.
{"formula": "LaVO4", "space_group": "I4_1/a", "property": "spin–orbit splittings at the band edges", "method": {"name": "r²SCAN with spin–orbit coupling", "program": "dft", "known_error": "In our tests on 11 semiconductors with no atom heavier than tellurium, r²SCAN's split-off energies were typically 5% under the measured ones (in Carrier and Wei, arXiv:cond-mat/0403409), while its gaps are usually too narrow, and its spin splittings have had only one test against measurement (Sakano et al., arXiv:1205.3005)."}, "notes": ["The bands, and so the gap, were made self-consistent with spin–orbit coupling, with no atom moved.", "The crystal has an inversion, which with time reversal keeps every level twofold, so no band's spins are split.", "Coordinates of k are in the reciprocal axes of the conventional cell.", "The remaining notes are on the crystal's structure and ground state.", "In our tests on thirteen oxides of pentavalent V, the gap in r²SCAN was from 13% narrower than the measured one to 30% wider, and more often wider."], "caution": "The crystal's structure or ground state is in some doubt; see the notes after the results.", "structure": {"origin_choice": 2, "cell": {"a": 5.199, "c": 11.951}, "sites": [["La", "4a", 0, 0.25, 0.125], ["V", "4b", 0, 0.25, 0.625], ["O", "16f", 0.1269, 0.0022, 0.7025]], "relaxed_in": "r²SCAN", "starting_structure": "a guess, made by putting other elements into a known structure and scaling its cell"}, "values": {"r²SCAN_gap_without_the_coupling_eV": 3.51, "r²SCAN_gap_with_the_coupling_eV": 3.51, "valence_top_at": "Γ", "conduction_bottom_at": "near k = (0, 0, 0.92)", "valence_spin_splitting_meV": 0, "valence_spin_splitting_coefficient_α_eV_Å": 0, "conduction_spin_splitting_meV": 0, "conduction_spin_splitting_coefficient_α_eV_Å": 0}, "measured": ["Measured on LaVO4 (monoclinic monazite, P21/c): band gap 3.5 eV (powder)."], "ground_state": {"method": "r²SCAN", "program": "dft", "energy_above_hull_meV_per_atom": 18, "magnetic_order": "none"}, "notes_on_the_results": {"notes": ["Without the coupling, neither edge is a threefold level that lies clear of the other bands, so no split-off energy is given.", "The remaining notes are on the crystal's structure and ground state.", "The crystal's relaxation began in space group C2/c with 12 atoms in the primitive cell, and ended within 0.03 Å of the higher symmetry of space group I4_1/a.", "The crystal lies 18 meV per atom above another structure of this formula, one from the Materials Project in space group I4_1/amd.", "Another structure of this formula, a measured one (COD 2300278) in space group P2_1/c, lies 8 meV per atom below the crystal."]}, "run_times": {"this_property": ["r²SCAN+SOC single point with band energies (12 atoms, 75 k-points, with a search for the band edges over many further k-points): 13 s on 16 vCPUs (AMD EPYC)."]}}